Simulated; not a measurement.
{"formula": "Mg3NiO4", "space_group": "Pm-3m", "property": "vacancy", "of": {"defect": "O vacancy", "site": ["O", "3d", 0.5, 0, 0], "charge": 0}, "method": {"name": "r²SCAN+U (U = 2.4 eV on Ni) supercell, relaxed in a fixed cell", "program": "dft", "known_error": ""}, "notes": ["It is in an antiferromagnetic supercell of 96 atoms that repeats every 10.3 Å.", "With a U, the energy of elemental O has a shift that is fitted to measured formation enthalpies.", "In the compound the chemical potential of O is at most its element's, and wherever it is lower, the vacancy costs less by as much.", "Only the neutral defect was calculated, though in a crystal with a gap a charged one may cost less.", "An element's sites are numbered in the order in which the structure lists them.", "The remaining notes are on the crystal's structure and ground state.", "In our tests on oxides of divalent Mn or Ni, the gap in r²SCAN with a U was mostly too narrow, by up to 1.8 eV.", "r²SCAN+U can choose the wrong magnetic order, or give one to a crystal that really has none."], "structure": {"cell": {"a": 4.201}, "sites": [["Mg", "3c", 0, 0.5, 0.5], ["Ni", "1a", 0, 0, 0], ["O", "1b", 0.5, 0.5, 0.5], ["O", "3d", 0.5, 0, 0]], "relaxed_in": "r²SCAN+U (U = 2.4 eV on Ni)", "starting_structure": "a calculated one from the Materials Project"}, "values": {"formation_energy_with_its_atom_put_in_its_element_eV": 6.05, "element_as": "O₂'s fitted energy", "change_of_net_moment_muB": 0.0}, "ground_state": {"method": "r²SCAN+U", "program": "dft", "energy_above_hull_meV_per_atom": 0, "magnetic_order": "antiferromagnetic"}, "notes_on_the_results": {"notes": ["Of the sites that DFT relaxed, the cheapest is O2.", "Relaxing moves the nearest atoms: 4 Mg by 0.05 Å outwards; 2 Ni by 0.12 Å inwards.", "The crystal's gap in r²SCAN+U is 3.90 eV, and the vacancy leaves 2.0 electrons in it, about 1.7 eV above the valence band. Further filled levels lie up to about 0.1 eV above the valence band.", "Taken as a simple anion's, the vacancy frees two electrons. A U can hold them on single atoms, so relaxations were started with them on chosen atoms, and with none chosen. In the lowest, they go partly to 2 Ni at 2.1 Å from the empty site. The moment within those atoms' spheres is 1.4 μB, against 1.6 in the crystal. Every start ended in that state. Other placements may be lower.", "A learned potential (PET-OMat) gave DFT its first guess, and found no other low minimum by pushing the atoms around this vacancy. A further site was relaxed only with that potential, which puts O1 higher, though it can misrank them."]}, "run_times": {"this_property": ["The learned potential PET-OMat, relaxations of a supercell with a vacancy (95 atoms, 2 defect positions): 52 s on 16 vCPUs (AMD EPYC).", "r²SCAN+U relaxation in a fixed cell, 3 runs (8 k-points, spin-polarised, 5 steps): from 5 s (96 atoms) to 7 s (95 atoms) on one H100 GPU, summing to 17 s.", "r²SCAN+U relaxation in a fixed cell (95 atoms, 8 k-points, spin-polarised, 5 steps): 83 s on 16 vCPUs (AMD EPYC).", "r²SCAN+U single point, 2 runs (16 atoms, spin-polarised): 7 s (48 k-points) and 21 s (162 k-points) on 4 vCPUs (AMD EPYC 9R45).", "r²SCAN+U single point (95 atoms, 3×3×3 k-mesh, spin-polarised): 2.6 min on 16 vCPUs (AMD EPYC).", "Together these used 79 vCPU-minutes and 17 s of an H100.", "Its runs, timed or not, include those on the perfect crystal, but not any shared ones behind its element's energy."]}}